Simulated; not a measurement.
{"formula": "Pt3Au3Te8", "space_group": "R-3m", "property": "Bader charges", "method": {"name": "r²SCAN+rVV10, with Bader's analysis of the density", "program": "our DFT code", "known_error": "In our tests on over 100 crystals, our DFT code's and VASP's mean charges of an element differed by 0.01 e in the median, and by about 0.3 e at most, in perchlorates, where our DFT code's match a calculation with all the electrons."}, "notes": ["Sites are numbered by element in the order of the structure's list, and are given only where an element's atoms differ by 0.05 e or more.", "A Bader charge is not an oxidation state: in a salt it's usually smaller, and in an alloy it also counts how the atoms share the space.", "Our own script averages the atoms' charges, and gives any maximum of the density on a bond between two like atoms of a non-metal or metalloid to those atoms.", "Electrons between the atoms, as in an electride, count as an atom's unless the density has a maximum there.", "The values leave out spin–orbit coupling."], "structure": {"cell": {"a": 8.097, "c": 19.759}, "sites": [["Pt", "9d", 0.5, 0, 0.5], ["Au", "3a", 0, 0, 0], ["Au", "6c", 0, 0, 0.3765], ["Te", "6c", 0, 0, 0.2375], ["Te", "18h", 0.1521, 0.8479, 0.0909]], "relaxed_in": "r²SCAN+rVV10", "starting_structure": "a calculated one from the Alexandria database"}, "values": {"mean_charges_e": {"Pt": -0.39, "Au": -0.3, "Te": 0.26}, "charges_of_unlike_sites_e": {"Au1": -0.25, "Au2": -0.33}, "mean_basin_volumes_Å3": {"Pt": 21.0, "Au": 27.2, "Te": 28.7}}, "ground_state": {"method": "r²SCAN+rVV10", "program": "our DFT code", "energy_above_hull_meV_per_atom": 99, "magnetic_order": "none"}, "run_times": {"this_property": ["Our DFT code, r²SCAN+rVV10 single point with Bader charges (14 atoms, 6×6×6 k-mesh): 22 s on 16 vCPUs (Intel Xeon)."]}}